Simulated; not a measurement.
{"formula": "RbMgAuTe2", "space_group": "Cmme", "property": "band gap", "method": {"name": "HSE06, without phonons or spin–orbit coupling, but for the values that name the coupling", "program": "dft", "known_error": "In our tests on 150 semiconductors to which it gave 1 to 4 eV, HSE06 missed the measured gap by 0.3 eV on average, and was up to about 1 eV too narrow in ionic ones."}, "notes": ["The change that spin–orbit coupling makes to the gap is from HSE06 made self-consistent with it.", "In our tests on 16 gaps under 4 eV, HSE06 with the coupling was 0.2 eV narrower than measured on average, and it can be 1 eV narrower in an ionic crystal.", "Coordinates of k are in the reciprocal axes of the conventional cell."], "values": {"band_gap_eV": 2.77, "gap_type": "indirect", "valence_top_at": "zone-boundary point k = (0, 0, 0.5)", "conduction_bottom_at": "zone-boundary point k = (0, 1, 0)", "least_direct_gap_eV": 2.95, "least_direct_gap_at": "Γ", "band_gap_with_spin_orbit_eV": 2.58, "least_direct_gap_with_spin_orbit_eV": 2.81}, "structure": {"cell": {"a": 6.714, "b": 15.192, "c": 6.534}, "sites": [["Rb", "4g", 0, 0.25, 0.2798], ["Mg", "4a", 0.25, 0, 0], ["Au", "4d", 0, 0, 0.5], ["Te", "8m", 0, 0.1178, 0.7859]], "relaxed_in": "r²SCAN+rVV10", "starting_structure": "a calculated one from the Alexandria database"}, "ground_state": {"method": "r²SCAN+rVV10", "program": "dft", "energy_above_hull_meV_per_atom": 21, "band_gap_eV": 2.38, "band_gap_with_spin_orbit_eV": 2.16, "magnetic_order": "none"}, "run_times": {"this_property": ["HSE06 single point with band energies, 2 runs (10 atoms): 24 s (3×3×3 k-mesh, bands at 3 k-points) and 28 s (36 k-points, bands at 5 k-points) on 16 vCPUs (Intel Xeon).", "HSE06+SOC single point with band energies (10 atoms, 3×3×3 k-mesh, bands at 3 k-points): 67 s on 32 vCPUs (Intel Xeon).", "Together these used 50 vCPU-minutes."]}}